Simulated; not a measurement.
{"defect": "interstitial H", "place": "2.5 Å into the GaAs from interface 2, the lower cation-terminated (001) face of GaAs under HfO₂", "stack": "HfO₂ on Ga-terminated GaAs(001)", "series": ["interstitial H in a stack of HfO₂ on Ga-terminated GaAs(001), by its depth at interface 2, the lower cation-terminated (001) face of GaAs under HfO₂"], "model": "The clean cell has 215 atoms and is 11.3 × 11.3 Å in the plane. It repeats 15 Å of GaAs and 13 Å of amorphous HfO₂, with no vacuum. The cell is a periodic stack of 15 Å of GaAs(001), at its own r²SCAN lattice in the plane, and 13 Å of amorphous HfO₂, of about 9.5 g/cm³. The channel's two faces have 30 Ga–O and 2 Ga–H bonds. The film has just enough oxygen to close every shell. The learned potentials NEP89 and PET-MAD melted the film and cooled it over about 160 ps, with restraints that kept the faces' chosen bonds, the layers and a small dipole, and kept it from crystallising. It was chosen from several such quenches for a clean gap and a weak field in the channel, in r²SCAN. r²SCAN made and undid 12 defects in it, to let it settle, and relaxed its atoms and its period. A real interface has many local structures, and this is only one model.", "method": "Plane-wave PAW DFT in our DFT code, with waves that fade out about a cutoff of 510 eV and end at 561, the one k-point (¼, ¼, ¼) and 0.01 eV of Gaussian smearing. The meta-GGA r²SCAN and the screened hybrid HSE06 each relaxed all the atoms, at a fixed lattice. The learned potential PET-MAD, which knows no charge, relaxed 74 starts near this site and proposed 30 forms. Rough neutral single points, and then the relaxed states' orbitals, suggested which charges could be stable with the Fermi level between about -0.2 and 1.5 eV on HSE06's scale below. No charge past ±4 was tried, nor past ±2 in a cell that differs from the clean one only by an O atom or an added H. r²SCAN relaxed the likeliest forms, and some that were built by rule, with the charge +1, 0 or −1. In each charge that it held, it also relaxed any new form among the lowest two that another learned potential found from those forms and 32 or more distortions. That search had two rounds, whose starts and forms are counted together, repeats included. The second had more and other distortions, and handed up to twice as many forms to r²SCAN. HSE06 relaxed the lowest of them and further starts, with the charge +1, 0 or −1. Each charge's lowest state was then solved again, in every functional, with a free spin and a search for lower electronic states. A charge counts only if it stays at the defect. Its periodic images are removed by this study's own solution of Komsa and Pasquarello's model, with a Gaussian charge and a fitted dipole between layers of calculated permittivity, lined up at the far atoms. As a check, HSE06 relaxed each state again in a cell of twice the area, without that search. A layer's band edges are calculated apart, in the same functional on a k-mesh, and lined up by the potential at its inner atoms. They are the bulk material's, and lack a thin layer's confinement, though a monolayer's are those of the lone sheet. A crystal's have r²SCAN's shift from spin–orbit coupling, which nothing else has, and a glass's lie in the tails of its bands. No energy has vibrations or temperature.", "known_errors": "Against 10 measured levels of dangling bonds at Si and SiC under SiO₂, HSE06 was 0.58 eV off on average (28% of the gap). That failed our check, as it did no better between like cases than predicting no change. On Si its +1/0 levels were on average 0.31 eV too low (28%), and its 0/−1 levels 0.13 eV too high (12%). On SiC those of a C adatom over a second-layer C, which may not be the measured centre, were 2.01 eV too high (62%). Against 46 measured levels of main-group defects in bulk crystals, placed in the middle of such stacks' channels, HSE06 gave a value for 43, and was 0.13 eV off on average (7% of the gap). That missed our marks, but beat predicting no change between like cases. Against 24 measured levels of transition metals placed likewise, HSE06 was 0.18 eV off on average (13% of the gap). That passed our check. Against 9 measured levels in insulators, which are less surely assigned, HSE06 gave a value for 7, and was 0.54 eV off on average (8% of the insulator's calculated gap), mostly too low. That missed our marks, but beat predicting no change between like cases. Against 36 measured valence offsets at insulators, HSE06 was 0.73 eV off on average (36% of their size), mostly too low. That missed our marks, but beat predicting no change between like cases. HSE06's isotropic hyperfine couplings were a median of 22% from 9 measured ones. That missed our marks, but beat predicting no change between like cases. This stack's HSE06 barrier for holes from GaAs into amorphous HfO₂, as a mean over its interfaces, is 0.19 eV (8%) under the median of 3 laboratories' measurements, which span 0.8 eV. This stack's HSE06 barrier for electrons from the valence edge of GaAs into amorphous HfO₂, as a mean over its interfaces, is 0.06 eV (2%) over one laboratory's measurement. A 4×4 k-mesh moved r²SCAN's formation energies of seven defects by up to 0.03 eV (about 1%) in a stack on Si that is 12 Å wide, and a Si vacancy's by 0.18 eV (about 5%) in one of 11 Å. The search for forms had one round unless the method says two, and it can miss a lower one, above all in a glass. After one round, a harder search put some charge over 0.1 eV lower in r²SCAN in 18 of 70 random defects, by 0.55 eV on average (19% of those formation energies) and up to 1.3. After two, a third round did so in 8 of 50 others, by 0.47 eV on average (23% of those formation energies) and up to 1.0. A state with fewer than two unpaired electrons had our DFT code's light search for lower electronic states, and its standard one lowered none of 180 such states. In 139 defects, VASP's r²SCAN levels on the same structures differed by 0.02 eV on average (0.8% of the first layer's HSE06 gap).", "conventions": "Edges, levels and orbitals count from each functional's own valence edge of GaAs, where that layer comes nearest to the defect. A formation energy has the Fermi level there, and exchanges atoms with H₂ molecules. Atoms keep their numbers in the clean stack. The near atoms' places count from the defect's centre, with z across the layers. Each is at its periodic image nearest that, so a bond may cross the cell's edge. An IAO charge is an atom's charge in our DFT code's intrinsic atomic orbitals. A distortion includes any shift of whole layers against each other, which so small a cell can exaggerate.", "band_edges_eV": {"HSE06": {"GaAs": {"valence": 0.0, "conduction": 1.25}, "amorphous HfO₂": {"valence": -2.21, "conduction": 3.34}}, "HISS": {"GaAs": {"valence": 0.0, "conduction": 1.62}, "amorphous HfO₂": {"valence": -2.59, "conduction": 3.77}}, "TASK": {"GaAs": {"valence": 0.0, "conduction": 1.56}, "amorphous HfO₂": {"valence": -1.8, "conduction": 3.51}}, "r²SCAN": {"GaAs": {"valence": 0.0, "conduction": 0.85}, "amorphous HfO₂": {"valence": -1.66, "conduction": 2.78}}, "G₀W₀ from HSE06, in the bulk crystal, on HSE06's scale, with no like correction to the defect's levels": {"known_error": "G₀W₀'s edges aren't shown to be better than the hybrids'. It has no vertex terms or vibrations, its gap of Si is 1.41 eV, or 26% over the 1.12 measured at room temperature, and a start from r²SCAN made seven crystals' gaps 6 to 15% narrower.", "GaAs": {"valence": -0.58}}}, "lowest held charges as the Fermi level rises through the gap of GaAs": {"HSE06": ["+1", "−1"], "HISS": ["+1", "−1"], "TASK": ["+1", "−1"], "r²SCAN": ["+1", "−1"]}, "charge_transition_levels": [{"charges": "+1/0", "eV": {"TASK": 1.1, "r²SCAN": 0.88}, "against GaAs": {"in the gap": ["HSE06", "HISS", "TASK"], "over the conduction edge": ["r²SCAN"]}, "in_HSE06": {"both_charges_can_be_the_lowest": false, "note": "The two charges differ in their bonds, so the distortion and any relaxation energy include that rebonding, which may have a barrier.", "from the edges of GaAs, eV": {"under_conduction": 0.05}, "from the edges of amorphous HfO₂, eV": {"over_valence": 3.41, "under_conduction": 2.15}, "at the fixed atoms of charge +1": {"vertical_level_eV": 1.67, "relaxation_energy_eV": 0.48}, "at the fixed atoms of charge 0": {"vertical_level_eV": 0.39, "relaxation_energy_eV": 0.81}, "eV in a cell of twice the area": 1.21}}, {"charges": "+1/−1", "eV": {"HSE06": 0.72, "TASK": 0.64}, "against GaAs": {"in the gap": ["HSE06", "HISS", "TASK", "r²SCAN"]}, "in_HSE06": {"both_charges_can_be_the_lowest": true, "mass_weighted_distortion_angstrom_root_u": 13.0, "note": "The two charges differ in their bonds, so the distortion and any relaxation energy include that rebonding, which may have a barrier.", "from the edges of GaAs, eV": {"over_valence": 0.72, "under_conduction": 0.53}, "from the edges of amorphous HfO₂, eV": {"over_valence": 2.93, "under_conduction": 2.62}, "eV in a cell of twice the area": 0.74}}, {"charges": "0/−1", "eV": {"TASK": 0.18}, "against GaAs": {"in the gap": ["HSE06", "HISS", "TASK", "r²SCAN"]}, "in_HSE06": {"both_charges_can_be_the_lowest": false, "mass_weighted_distortion_angstrom_root_u": 12.5, "note": "The two charges differ in their bonds, so the distortion and any relaxation energy include that rebonding, which may have a barrier.", "from the edges of amorphous HfO₂, eV": {"over_valence": 2.46, "under_conduction": 3.1}, "at the fixed atoms of charge 0": {"relaxation_energy_eV": 1.56}, "eV in a cell of twice the area": 0.27}}], "U = E(q+1) + E(q−1) − 2E(q), in eV, by q": {"0": {"TASK": -0.92}}, "charge_states": [{"charge": "+1", "formation_energy_eV": {"HSE06": 0.59, "HISS": 0.41}, "in_HSE06": {"net_spin_moment_mu_B": 0, "atoms": [{"atom": "H216", "bonds_angstrom": {"As10": 1.532}, "iao_charge": -0.04}, {"atom": "As10", "bonds_angstrom": {"H216": 1.532, "Ga5": 2.446, "Ga18": 2.506, "Ga2": 2.539}, "bond_angles_degrees": [89.0, 94.6, 100.7, 114.7, 116.4, 126.7], "iao_charge": 0.03, "iao_charge_in_the_clean_stack": -0.15}, {"atom": "Ga21", "bonds_angstrom": {"As28": 2.426, "As15": 2.437, "As29": 2.449}, "bond_angles_degrees": [112.2, 121.0, 122.6], "iao_charge": 0.2, "iao_charge_in_the_clean_stack": 0.08}, {"atom": "Hf189", "bonds_angstrom": {"O150": 1.989, "O152": 2.007, "O162": 2.084, "O114": 2.108, "O122": 2.117, "H96": 2.365, "O161": 2.62}, "iao_charge": 1.53, "iao_charge_in_the_clean_stack": 1.54}, {"atom": "O204", "bonds_angstrom": {"Hf156": 1.965, "Hf160": 1.975}, "bond_angles_degrees": [165.2], "iao_charge": -0.76, "iao_charge_in_the_clean_stack": -0.78}], "new_bonds_angstrom": {"As10–H216": 1.53}, "broken_bonds_angstrom": {"As10–Ga21": 3.47, "Hf189–O204": 3.07}, "largest_move_of_a_host_atom_angstrom": {"within 5 Å": 0.56, "beyond": 0.46}, "included_correction_for_periodic_images_eV": 0.05, "near_atoms_angstrom": {"H216": [0.1, 0.17, 0.07], "As10": [0.79, -0.9], "Ga21": [1.1, -1.24, 1.06], "Ga5": [0.93, 2.05, -1.92], "Ga2": [-1.69, -1.27, -2.15], "Ga18": [-2.16, 2.04, 0.87], "As29": [2.2, 0.54, 2.34], "As15": [2.23, -2.32, -0.8], "As28": [-0.67, -2.32, 2.33], "O102": [-0.14, -2.14, -2.84], "O103": [2.07, 0.86, -2.81], "Ga6": [3.31, -0.32, -2.08], "As11": [-3.32, -2.24, -0.53], "As13": [2.16, 3.43, -0.35], "As26": [-0.69, 3.4, 2.3], "As25": [-3.5, 0.56, 2.28], "Ga22": [3.61, 1.99, 0.98], "Hf160": [-0.37, -1.37, -9.25], "O161": [-2.5, -1.31, -10.02], "O204": [-0.27, 0.09, -10.58], "O162": [-0.24, -2.87, -10.72], "Hf156": [-0.63, 1.35, -12.04], "Hf189": [-1.47, -2.19, -12.26], "O150": [-1.84, -0.3, -12.75], "O114": [-3.56, -2.44, -12.29], "O152": [0.26, -2.34, -13.26], "H96": [-1.69, -2.77, 13.16], "O122": [-1.78, -4.17, -12.94]}}, "change of HSE06's formation energy in a cell of twice the area, eV": 0.01, "higher_forms_without_the_electronic_search": {"HSE06": [{"eV_higher": 0.06, "net_spin_moment_mu_B": 0, "new_bonds_angstrom": {"As11–H216": 1.55, "Ga20–H216": 1.89}, "broken_bonds_angstrom": {"As11–Ga20": 3.17}}], "r²SCAN": [{"eV_higher": 0.06, "net_spin_moment_mu_B": 0, "new_bonds_angstrom": {"As11–H216": 1.55, "Ga20–H216": 1.87}, "broken_bonds_angstrom": {"As11–Ga20": 3.2}}, {"eV_higher": 0.15, "net_spin_moment_mu_B": 0, "new_bonds_angstrom": {"As10–H216": 1.53}, "broken_bonds_angstrom": {"As10–Ga18": 3.42}}]}}, {"charge": "0", "formation_energy_eV": {"HSE06": 1.79, "r²SCAN": 1.65}, "in_HSE06": {"atoms": [{"atom": "H216", "bonds_angstrom": {"Ga21": 1.669, "As10": 1.833}, "bond_angles_degrees": [172.8], "iao_charge": -0.08}, {"atom": "As10", "bonds_angstrom": {"H216": 1.833, "Ga5": 2.404, "Ga18": 2.456, "Ga2": 2.481}, "bond_angles_degrees": [86.1, 86.9, 90.1, 115.0, 116.6, 128.0], "iao_charge": -0.08, "iao_charge_in_the_clean_stack": -0.15}, {"atom": "Ga21", "bonds_angstrom": {"H216": 1.669, "As28": 2.46, "As29": 2.474, "As15": 2.476}, "bond_angles_degrees": [102.4, 104.1, 106.1, 108.3, 117.0, 117.2], "iao_charge": 0.07, "iao_charge_in_the_clean_stack": 0.08}], "new_bonds_angstrom": {"As10–H216": 1.83, "Ga21–H216": 1.67}, "broken_bonds_angstrom": {"As10–Ga21": 3.49}, "largest_move_of_a_host_atom_angstrom": {"within 5 Å": 0.75, "beyond": 0.08}, "hirshfeld_spins": {"As10": 0.44, "Ga21": 0.17}, "hyperfine_couplings_MHz": [{"atom": "Ga21", "isotope": "Ga-69", "isotropic": 915.7, "principal_values": [855.9, 856.7, 1034.4]}, {"atom": "As10", "isotope": "As-75", "isotropic": 90.2, "principal_values": [-75.3, -74.5, 420.4]}, {"atom": "As29", "isotope": "As-75", "isotropic": 60.0, "principal_values": [50.5, 52.8, 76.7]}, {"atom": "H216", "isotope": "H-1", "isotropic": 30.9, "principal_values": [14.1, 14.1, 64.6]}], "localised_orbitals": [{"eV": 0.52, "spin": "up", "share_on_the_near_atoms": 0.8, "largest_shares": {"As10": 0.34, "H216": 0.16}}, {"eV": 1.76, "spin": "down", "filling": 0.0, "share_on_the_near_atoms": 0.72, "largest_shares": {"As10": 0.29, "H216": 0.13}}], "included_correction_for_periodic_images_eV": 0.0, "near_atoms_angstrom": {"H216": [0.0, 0.0, 0.0], "Ga21": [0.94, -1.04], "As10": [-1.11, -1.11], "Ga5": [0.89, 2.03, -1.91], "Ga2": [-1.7, -1.22, -2.16], "Ga18": [-2.15, 2.02, 0.85], "As29": [2.21, 0.52, 2.35], "As15": [2.23, -2.31, -0.78], "As28": [-0.62, -2.31, 2.32], "O102": [-0.15, -2.12, -2.85], "O103": [2.07, 0.87, -2.81], "Ga6": [3.29, -0.34, -2.07], "As11": [-3.31, -2.23, -0.52], "As13": [2.15, 3.41, -0.35], "As26": [-0.68, 3.39, 2.3], "As25": [-3.49, 0.56, 2.28], "Ga22": [3.6, 1.98]}}, "change of HSE06's formation energy in a cell of twice the area, eV": 0.02, "higher_forms_without_the_electronic_search": {"r²SCAN": [{"eV_higher": 0.04, "new_bonds_angstrom": {"As11–H216": 1.7, "Ga17–H216": 1.69}, "broken_bonds_angstrom": {"As11–Ga17": 3.36}}, {"eV_higher": 0.16, "new_bonds_angstrom": {"As10–H216": 1.69, "Ga18–H216": 1.69}, "broken_bonds_angstrom": {"As10–Ga18": 3.37}}, {"new_bonds_angstrom": {"Ga21–H216": 1.66}, "broken_bonds_angstrom": {"Ga21–As28": 3.4}}, {"eV_higher": 0.32, "new_bonds_angstrom": {"As10–H216": 1.52}, "broken_bonds_angstrom": {"As10–Ga21": 3.9}}, {"eV_higher": 0.39}, {"eV_higher": 0.43, "new_bonds_angstrom": {"As25–H216": 1.62}}, {"eV_higher": 0.51, "new_bonds_angstrom": {"Ga21–H216": 1.86}}]}}, {"charge": "−1", "formation_energy_eV": {"HSE06": 2.04, "HISS": 2.3}, "in_HSE06": {"net_spin_moment_mu_B": 0, "atoms": [{"atom": "H216", "bonds_angstrom": {"Ga17": 1.642}, "iao_charge": -0.18}, {"atom": "Ga17", "bonds_angstrom": {"H216": 1.642, "As14": 2.45, "As11": 2.472, "As32": 2.486}, "bond_angles_degrees": [89.4, 90.3, 98.1, 112.8, 116.0, 130.8], "iao_charge_in_the_clean_stack": 0.12}, {"atom": "As25", "bonds_angstrom": {"Ga18": 2.429, "Ga34": 2.439, "Ga33": 2.446}, "bond_angles_degrees": [102.0, 102.5, 103.7], "iao_charge": -0.17, "iao_charge_in_the_clean_stack": -0.08}], "new_bonds_angstrom": {"Ga17–H216": 1.64}, "broken_bonds_angstrom": {"Ga17–As25": 3.03}, "largest_move_of_a_host_atom_angstrom": {"within 5 Å": 0.84, "beyond": 0.15}, "included_correction_for_periodic_images_eV": 0.05, "near_atoms_angstrom": {"As10": [-0.65, 0.59, -0.62], "Ga21": [0.8, -0.88, 0.78], "Ga5": [1.99, -1.85], "Ga2": [-1.58, -1.18, -2.08], "Ga18": [-2.14, 1.86, 0.94], "As29": [2.16, 0.56, 2.3], "As15": [2.2, -2.26, -0.75], "As28": [-0.62, -2.22, 2.31], "O102": [-0.09, -2.12, -2.88], "O103": [2.07, 0.9, -2.86], "Ga6": [3.29, -0.29, -2.06], "As11": [-3.19, -2.27, -0.55], "As13": [2.16, 3.46, -0.36], "As26": [-0.71, 3.39, 2.3], "Ga22": [3.58, 2.06, 1.03], "As25": [-3.66, 0.4, 2.16], "Ga34": [-2.13, -0.79, 3.65], "As14": [4.87, 0.78, -0.57], "Ga17": [-5.3, -1.23, 0.21], "H216": [5.21, -2.14, -0.88], "As32": [5.04, -2.17, 2.28], "Ga33": [-4.81, 1.92, 3.69]}}, "change of HSE06's formation energy in a cell of twice the area, eV": 0.04, "higher_forms_without_the_electronic_search": {"r²SCAN": [{"eV_higher": 0.06, "net_spin_moment_mu_B": 0, "new_bonds_angstrom": {"Ga17–H216": 1.59, "Hf189–O204": 2.57}, "broken_bonds_angstrom": {"Ga17–As32": 3.24}}, {"eV_higher": 0.17, "net_spin_moment_mu_B": 0, "new_bonds_angstrom": {"Ga18–H216": 1.65, "Hf189–O204": 2.55}, "broken_bonds_angstrom": {"Ga18–As25": 2.9}}, {"eV_higher": 0.5, "net_spin_moment_mu_B": 0, "new_bonds_angstrom": {"Ga21–H216": 1.67, "Hf189–O204": 2.54}, "broken_bonds_angstrom": {"As15–Ga21": 3.11}}, {"eV_higher": 0.54, "net_spin_moment_mu_B": 0, "new_bonds_angstrom": {"Ga21–H216": 1.54}, "broken_bonds_angstrom": {"As10–Ga21": 4.12}}, {"eV_higher": 1.17, "net_spin_moment_mu_B": 0, "new_bonds_angstrom": {"As25–H216": 1.69}}, {"eV_higher": 1.34, "net_spin_moment_mu_B": 0, "new_bonds_angstrom": {"Ga21–H216": 1.54}, "broken_bonds_angstrom": {"Ga21–As28": 3.86}}]}}], "agreement_of_the_functionals": {"formation_energies_of_one_sign": "3 of 3"}, "run_times": ["r²SCAN relaxation in our DFT code (215 atoms): 188 s on 16 vCPUs (AMD EPYC).", "search of the defect's forms with the learned potential PET-MAD, 2 runs (216 atoms): 199 to 229 s each on 16 vCPUs (Intel Xeon).", "r²SCAN single point with a search for lower states in our DFT code (215 atoms): 187 s on 32 vCPUs (AMD EPYC).", "r²SCAN rough single points on the proposed forms in our DFT code, 5 runs (216 atoms): 196 to 300 s each on 16 vCPUs (AMD EPYC 9755, Intel Xeon 6975P-C).", "r²SCAN relaxation in our DFT code, 30 runs (215 to 216 atoms): 14 to 26 s each on one H100.", "relaxations with a learned potential, and not DFT, 6 runs (216 atoms): 7 to 38 s each on one shared H100.", "r²SCAN single point with a search for lower states in our DFT code, 4 runs (216 atoms): 18 to 19 s each on one H100.", "HSE06 relaxation in our DFT code (215 atoms): 30 s on one H200.", "HSE06 single point with a search for lower states in our DFT code (215 atoms): 75 s on one H200.", "HSE06 relaxation in our DFT code, 8 runs (216 to 431 atoms): 25 to 135 s each on one H100.", "HSE06 single point with a search for lower states in our DFT code, 6 runs (216 atoms): 61 to 71 s each on one H100.", "HISS single point with a search for lower states in our DFT code, 3 runs (216 atoms): 73 to 87 s each on one H100.", "HISS single point with a search for lower states in our DFT code (215 atoms): 84 s on one H200.", "TASK single point with a search for lower states in our DFT code, 3 runs (216 atoms): 19 to 20 s each on one H100.", "TASK single point with a search for lower states in our DFT code (215 atoms): 180 s on 32 vCPUs (AMD EPYC)."]}